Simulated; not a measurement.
{"formula": "Ca2Pt7", "space_group": "R-3m", "property": "relaxed structure and formation energy", "method": {"name": "r²SCAN", "program": "our DFT code", "known_error": "On alloys and other crystals with few anions or none in our tests, it missed measured formation enthalpies by 0.05 eV per atom and volumes by 1.5% on average. Its competing phases and elements may have used any of our builds. Put on one zero, their energies agreed within 0.13 meV per atom in nine of ten, but about one magnetic run in fifty ended in another state."}, "notes": ["A learned potential took the relaxation's first steps, and DFT finished it. No distortion of lower symmetry was looked for, except any that an order of spins or orbitals brings, so the crystal may be unstable against one.", "The values with spin–orbit coupling rest on a further run, with no atom moved. All the others leave it out. In our tests on six compounds, our DFT code and VASP differed by 0.01 eV per atom on average in the coupling's effect on the formation energy.", "The hull is built from a list of measured and predicted phases of these elements, in the same method. Most of those were relaxed by a learned potential and then loosely by DFT, which in a few left the potential's cell as it was.", "In our tests the cohesive energies of 22 transition metals missed by 0.4 eV per atom on average, and a compound carries its elements' errors in proportion.", "The states at the Fermi level are averaged over about 0.1 eV.", "A label such as Ca1 counts that element's sites, in the structure's order.", "The formation energy is relative to fcc Ca and fcc Pt.", "Our list of phases has no other structure of this formula, so none was compared."], "structure": {"cell": {"a": 5.37, "c": 39.549}, "sites": [["Ca", "6c", 0, 0, 0.3514], ["Ca", "6c", 0, 0, 0.4498], ["Pt", "3a", 0, 0, 0], ["Pt", "6c", 0, 0, 0.1116], ["Pt", "6c", 0, 0, 0.2227], ["Pt", "9d", 0.5, 0, 0.5], ["Pt", "18h", 0.1654, 0.8346, 0.7218]], "relaxed_in": "r²SCAN", "before_relaxation": {"source": "a calculated one from the Alexandria database", "space_group": "R-3m", "cell": {"a": 5.424, "c": 39.738}, "sites": [["Ca", "6c", 0, 0, 0.3516], ["Ca", "6c", 0, 0, 0.4496], ["Pt", "3a", 0, 0, 0], ["Pt", "6c", 0, 0, 0.1114], ["Pt", "6c", 0, 0, 0.2226], ["Pt", "9d", 0.5, 0, 0.5], ["Pt", "18h", 0.1651, 0.8349, 0.7218]]}}, "values": {"formation_energy_eV_per_atom": -0.75, "energy_above_hull_meV_per_atom": 0, "cohesive_energy_eV_per_atom": 5.63, "band_gap_eV": 0.0, "states_at_fermi_level_per_eV_per_atom": 0.45, "unenhanced_sommerfeld_coefficient_mJ_per_K2_per_mol_of_atoms": 1.06, "density_g_per_cm3": 14.58, "volume_Å3_per_atom": 18.29, "magnetic_order": "none", "formation_energy_with_spin_orbit_eV_per_atom": -0.721, "band_gap_with_spin_orbit_eV": 0.0, "states_at_fermi_level_with_spin_orbit_per_eV_per_atom": 0.46, "dimensions_of_bonding": 3, "is_polar": false, "nearest_neighbours_Å": {"Pt–Pt": 2.66, "Ca–Pt": 3.06}, "neighbours": {"Ca1": "12 Pt (6 at 3.06, 3 at 3.18 and 3 at 3.28 Å) and 4 Ca (3 at 3.42 and 1 at 3.89 Å)", "Ca2": "18 Pt (6 at 3.11, 6 at 3.34 and 6 at 3.62 Å) and 2 Ca at 3.89 and 3.97 Å", "Pt1": "6 Pt at 2.68 Å and 6 Ca at 3.18 Å [icosahedron]", "Pt2 and Pt3": "9 Pt (6 at 2.67 to 2.72 and 3 at 3.10 Å) and 3 Ca at 3.11 Å", "Pt4": "8 Pt (2 at 2.67, 4 at 2.68 and 2 at 2.70 Å) and 4 Ca at 3.34 Å [icosahedron]", "Pt5": "7 Pt at 2.66 to 2.72 Å and 5 Ca (2 at 3.06, 1 at 3.28 and 2 at 3.62 Å) [distorted icosahedron]"}, "lowest_mixture_of_other_formulas": [{"formula": "CaPt3", "space_group": "R-3m", "share_of_atoms": 0.667, "formation_energy_eV_per_atom": -0.824, "structure_is_by_analogy": true}, {"formula": "CaPt5", "space_group": "P6/mmm", "share_of_atoms": 0.333, "formation_energy_eV_per_atom": -0.589, "structure_is_from": "the Materials Project"}], "energy_above_that_mixture_meV_per_atom": -4}, "notes_on_the_results": {"notes": ["The relaxed crystal is itself among the listed phases, one built by analogy with a form of Ca₂Ni₇.", "No lower state came from starting with parallel spins."]}, "run_times": {"relaxation_and_ground_state": ["The learned potential PET-MAD, first guess at the structure, which DFT may not use (18 atoms): 12 s on 4 vCPUs (Intel Xeon).", "Our DFT code, r²SCAN single point, 4 runs (18 atoms): from 25 s (98 k-points, light settings) to 51 s (98 k-points, spin-polarised, light settings) on 4 vCPUs (Intel Xeon), summing to 2.6 min.", "Our DFT code, r²SCAN single point (18 atoms, 338 k-points): 7 s on 16 vCPUs (AMD EPYC).", "Our DFT code, r²SCAN relaxation, 2 runs (18 atoms, 4 steps): 7 s (121 k-points) and 30 s (338 k-points) on 16 vCPUs.", "Our DFT code, r²SCAN single point with band energies (18 atoms, 169 k-points, bands at 94 k-points): 41 s on 16 vCPUs (Intel Xeon).", "Our DFT code, r²SCAN single point with density of states (18 atoms, 64 k-points, 512-point k-mesh for the density of states): 22 s on 16 vCPUs (Intel Xeon).", "Our DFT code, r²SCAN+SOC single point with density of states (18 atoms, 64 k-points, 512-point k-mesh for the density of states): 79 s on 16 vCPUs (Intel Xeon).", "Together these used 61 vCPU-minutes."]}}